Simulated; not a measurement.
{"formula": "Ni3O2(BO3)", "space_group": "Pbam", "property": "band gap", "method": {"name": "HSE06, without phonons or spin–orbit coupling", "program": "dft", "known_error": "In our tests on 44 magnetic insulators of 3d metals, HSE06 missed the measured gap, mostly an edge of absorption, by 0.7 eV on average, and was usually too wide."}, "notes": ["Those differ slightly, which adds to the error of any difference between the runs, and can by itself fail a check.", "The least direct gap is taken within one spin.", "HSE06's band edges were sought on its k-mesh, at points where the ground state's bands lie at or near their edges, and where its own levels pointed to a narrower gap. So a place that symmetry doesn't fix is usually taken from those bands, and is only rough.", "HSE06 can hold up moments and open a false gap in a compound that is really a metal, as many with one d electron or a mixed valence are.", "Coordinates of k are in the reciprocal axes of the conventional cell.", "The remaining notes are on the crystal's structure and ground state.", "r²SCAN+U can choose the wrong magnetic order, or give one to a crystal that really has none."], "caution": "The crystal's structure or ground state is in some doubt; see the notes after the results.", "values": {"band_gap_eV": 0.86, "gap_type": "indirect", "valence_top_at": "Γ", "conduction_bottom_at": "near k = (0.3, 0, 0.5)", "least_direct_gap_eV": 1.2, "least_direct_gap_at": "near k = (0.41, 0, 0.25)", "sizes_of_the_largest_moments_within_atomic_spheres_μB": {"Ni": 1.73, "O": 0.14}}, "structure": {"cell": {"a": 9.059, "b": 12.252, "c": 2.95}, "sites": [["Ni", "2a", 0, 0, 0], ["Ni", "2d", 0, 0.5, 0.5], ["Ni", "4g", 0.2412, 0.3859, 0], ["Ni", "4h", 0.0003, 0.2198, 0.5], ["B", "4g", 0.2242, 0.6385, 0], ["O", "4g", 0.1232, 0.1401, 0], ["O", "4g", 0.1482, 0.7358, 0], ["O", "4g", 0.149, 0.5415, 0], ["O", "4h", 0.1101, 0.3566, 0.5], ["O", "4h", 0.117, 0.9201, 0.5]], "relaxed_in": "r²SCAN+U (U = 2.4 eV on Ni)", "starting_structure": "a calculated one from the Materials Project"}, "ground_state": {"method": "r²SCAN+U", "program": "dft", "energy_above_hull_meV_per_atom": 0, "band_gap_eV": 0.0, "magnetic_order": "ferrimagnetic"}, "notes_on_the_results": {"notes": ["Both edges belong to the majority spin.", "The structure was relaxed as a metal's, since r²SCAN+U leaves it no gap.", "The remaining notes are on the crystal's structure and ground state.", "The ground state's Fermi level lies about 1.1 eV below a gap of about 1.3 eV, with 4 holes between them for every 36 atoms.", "The crystal comes out as a metal with its U, which suits insulators: a U favours moments, and an order of charges or orbitals that would open a gap can be missed."]}, "run_times": {"this_property": ["HSE06 single point with band energies (36 atoms, 81 k-points, bands at 12 k-points, spin-polarised): 6.2 min on 32 vCPUs (Intel Xeon).", "PBEsol+U single point, 2 runs (36 atoms, 10 k-points, spin-polarised): 12 to 20 s each on 4 vCPUs (Intel Xeon).", "PBEsol+U search for the lowest filling of the orbitals (36 atoms, 10 k-points, spin-polarised, light settings): 47 s on 4 vCPUs (Intel Xeon Platinum 8175M).", "HSE06 single point with band energies (36 atoms, 81 k-points, bands at 12 k-points, spin-polarised): 12 min on 32 vCPUs (AMD EPYC).", "HSE06 single point with band energies, 2 runs (36 atoms, 81 k-points, spin-polarised): 2.8 min (bands at 18 k-points) and 2.9 min (bands at 17 k-points) on 32 vCPUs (Intel Xeon).", "Together these used 13 vCPU-hours."]}}